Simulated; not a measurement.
{"formula": "C14H12N2S4", "space_group": "P2_1/c", "property": "effective masses", "method": {"name": "r²SCAN+rVV10 without spin–orbit coupling or phonons, as the bare bands' conductivity masses, averaged over each edge's carriers at 300 K", "program": "The DFT code and BoltzTraP2 26.3.1"}, "notes": ["A carrier's mass is the harmonic mean over directions.", "The distance to the next band is the least at one k-point, among the states within 0.1 eV of the edge.", "Coordinates of k are in the reciprocal axes of the conventional cell.", "The remaining notes are on the crystal's structure and ground state.", "In a crystal of molecules, the gap in r²SCAN+rVV10 was typically 35 to 45% narrower than by G₀W₀ in our tests."], "structure": {"cell": {"a": 6.222, "b": 15.354, "c": 7.411, "beta": 91.26}, "sites": [["C", "4e", 0.01, 0.0522, 0.3473], ["C", "4e", 0.1631, 0.0036, 0.6308], ["C", "4e", 0.1749, 0.0562, 0.4777], ["C", "4e", 0.1874, 0.6438, 0.6322], ["C", "4e", 0.34, 0.587, 0.5751], ["C", "4e", 0.358, 0.1184, 0.4554], ["C", "4e", 0.4767, 0.2084, 0.9595], ["H", "4e", 0.0175, 0.0929, 0.2278], ["H", "4e", 0.0279, 0.6304, 0.6794], ["H", "4e", 0.2893, 0.0072, 0.734], ["H", "4e", 0.3213, 0.5168, 0.5688], ["H", "4e", 0.408, 0.1208, 0.3149], ["H", "4e", 0.495, 0.1018, 0.5435], ["N", "4e", 0.4702, 0.1235, 0.9776], ["S", "4e", 0.2609, 0.2265, 0.5162], ["S", "4e", 0.2826, 0.7516, 0.1206]], "relaxed_in": "r²SCAN+rVV10", "starting_structure": "a measured one from the Crystallography Open Database"}, "values": {"electron_mass_mₑ": 6.0, "electron_masses_by_direction_mₑ": {"along b": 4.4, "at 5° from c": 6.2, "at 5° from the normal to the bc plane": 8.9}, "electron_density_of_states_mass_mₑ": 8.1, "effective_density_of_conduction_states_at_300_K_per_cm3": 5.8e+20, "conduction_bottom_at": "near k = (0.17, 0, −0.01)", "distance_to_the_next_conduction_band_eV": 0.0, "hole_mass_mₑ": 16, "hole_masses_by_direction_mₑ": {"at 9° from [10−1]": 13, "along b": 18, "at 19° from [101]": 20}, "hole_density_of_states_mass_mₑ": 15, "effective_density_of_valence_states_at_300_K_per_cm3": 1.5e+21, "valence_top_at": "near k = (0.17, 0, 0.18)", "distance_to_the_next_valence_band_eV": 0.0}, "ground_state": {"method": "r²SCAN+rVV10", "program": "dft", "energy_above_hull_meV_per_atom": 222, "magnetic_order": "none"}, "notes_on_the_results": {"notes": ["The valence band comes within 0.02 eV of its top at a point near k = (0.17, 0, −0.01) too.", "The remaining notes are on the crystal's structure and ground state.", "Its volume ends 6% smaller than in the measured structure from which it began. The calculation leaves out thermal and zero-point expansion."], "on_the_method": {"known_error": "We have no test on crystals of molecules or on bands as narrow as its electrons' and holes', whose masses depend strongly on the functional, and whose real carriers often hop as small polarons."}}, "run_times": {"this_property": ["r²SCAN+rVV10 single point with band energies, 7 runs (64 atoms, 18 k-points): from 22 s (bands at 2 k-points) to 1.7 min (bands at 320 k-points) on 16 vCPUs, summing to 6.5 min.", "BoltzTraP2, band interpolation and Boltzmann transport (64 atoms, 10 bands, 490 irreducible k-points): 10 s on 4 vCPUs (AMD EPYC).", "Together these used 1.7 vCPU-hours."]}}